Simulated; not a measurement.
{"formula": "AgTeS2O8", "space_group": "C2/m", "property": "band gap", "method": {"name": "HSE06, without phonons or spin–orbit coupling, but for the values that name the coupling", "program": "dft", "known_error": "We have no test on such magnets, and in our tests on 44 magnetic insulators of 3d metals HSE06 missed the measured gap by 0.7 eV on average."}, "notes": ["Whether the gap is direct is judged in the zone of the magnetic cell, which is twice as large as the crystal's primitive cell and folds its bands.", "That is with the moments along c, and is only an estimate, since a magnet's band edges may be other states in the two methods.", "The remaining notes are on the crystal's structure and ground state.", "r²SCAN+rVV10 can choose the wrong magnetic order, or give one to a crystal that really has none."], "caution": "The crystal's structure or ground state is in some doubt; see the notes after the results.", "values": {"band_gap_eV": 2.12, "gap_type": "indirect", "least_direct_gap_eV": 2.33, "band_gap_with_spin_orbit_eV": 2.01, "sizes_of_the_largest_moments_within_atomic_spheres_μB": {"Te": 0.26}}, "structure": {"cell": {"a": 8.464, "b": 5.215, "c": 7.632, "beta": 100.72}, "sites": [["Ag", "2a", 0, 0, 0], ["Te", "2c", 0, 0, 0.5], ["S", "4i", 0.3903, 0, 0.2511], ["O", "4i", 0.2988, 0, 0.0719], ["O", "4i", 0.3021, 0, 0.3973], ["O", "8j", -0.0022, 0.2659, 0.7261]], "relaxed_in": "r²SCAN+rVV10", "starting_structure": "a calculated one from the Alexandria database"}, "ground_state": {"method": "r²SCAN+rVV10", "program": "dft", "energy_above_hull_meV_per_atom": 104, "band_gap_eV": 1.12, "band_gap_with_spin_orbit_eV": 1.01, "magnetic_order": "antiferromagnetic"}, "notes_on_the_results": {"notes": ["The gap with spin–orbit coupling is HSE06's, less the 0.11 eV that the coupling takes from the gap in r²SCAN+rVV10 on this structure.", "The remaining notes are on the crystal's structure and ground state.", "The crystal's relaxation moved far from the starting structure.", "The crystal's strongest bonds, judged by their lengths, formed layers before its relaxation, and now form a three-dimensional network."]}, "run_times": {"this_property": ["HSE06 single point with band energies (24 atoms, 30 k-points, bands at 7 k-points, spin-polarised): 53 s on 16 vCPUs (AMD EPYC)."]}}